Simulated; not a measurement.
{"reaction": "[Sn(OH)₄(H₂O)₂] + C₂H₈O₇P₂ ⇌ [Sn(C₂H₆O₇P₂)(OH)₂(H₂O)₂] + 2 H₂O", "what": "Exchange of hydroxide, oxide or water for C₂H₈O₇P₂, to give Sn(IV) with 1 × 1-hydroxyethane-1,1-diphosphonate, at a net charge of 0", "ligand": {"name": "1-hydroxyethane-1,1-diphosphonate", "as_a_neutral_molecule": "C₂H₈O₇P₂", "SMILES_without_its_movable_protons,_and_with_its_donors_numbered": "[O-:1]P([O-:2])(=[O:3])C(C)([O-:7])P([O-:4])([O-:5])=[O:6]"}, "about": "An equilibrium in water at 25 °C and infinite dilution, of the sort that decides what wet etches, cleans and polishes dissolve and keep in solution. A complex here has one central atom, and is given in its lowest form found, with whatever number of bound waters that has. Ions and ligands are crossed to fill series, so many of these species would really precipitate, polymerise or react further, or form too slowly to be seen, and none of that is considered.", "series": ["Exchange of hydroxide, oxide or water for C₂H₈O₇P₂, to give M(IV) with 1 × 1-hydroxyethane-1,1-diphosphonate, at a net charge of 0", "Exchange of hydroxide, oxide or water for L, with a charge of 0, to give Sn(IV) with 1 × L, at a net charge of 0", "Exchange of hydroxide, oxide or water for C₂H₈O₇P₂, to give Sn(IV) with n × 1-hydroxyethane-1,1-diphosphonate, at a net charge of 0", "Exchange of hydroxide, oxide or water for C₂H₈O₇P₂, to give Sn(IV) with 1 × 1-hydroxyethane-1,1-diphosphonate, at a net charge of q"], "method": {"solvent": "There are two models of the water, both inside a continuum. The fuller one gives each solute 12 explicit outer waters, beyond any that are bound to its centre. The other has no outer waters. The continuum has no hydrogen bonds, and hydrates small or highly charged ions too weakly, so without outer waters a reaction that neutralises charge is often too favourable by many powers of ten.", "structures": "The learned potential OrbMol-v2, with a cheap continuum and corrections from DFT, searched the number of bound waters, the donors, the protons' places, the shape and the conformation. The lowest forms were then relaxed in B3LYP-D4 by PySCF, in C-PCM water with SMD's radii, with def2-SVP on H to F, def2-TZVP on heavier atoms (less the main groups' f functions), and diffuse functions on N, chalcogens and halogens. They were ranked by their free energy in ωB97M-V, the main method, less 8 kJ/mol for each bound water, which is our estimate of its gain from outer waters. The lowest was given outer waters, as were any close second and any likely form with one or two more bound waters, which may last only among outer ones. The lowest of those was then taken, by that method and the potential's vibrations, or by DFT's own where those were in doubt. It's used in every method. The model with no outer waters uses the form from which that cluster was begun, which needn't be its own lowest. Except under its clusters, a species is described below as it is with no outer waters.", "outer_waters": "The learned potential searched about 250 arrangements of the outer waters on that form, and B3LYP-D4 relaxed the whole of the likeliest cluster in which the solute keeps its protons and ligands. Its vibrations are from one-sided differences of DFT's forces, less the potential's estimate of their anharmonic error. A solute X has the chemical potential of X(H₂O)₁₂, less that of (H₂O)₁₂ at a twelfth of the liquid's concentration. One minimum so stands for the liquid's many arrangements. Bound waters may come off as it relaxes, which leaves more than 12 outer ones, and those further ones are subtracted at water's own chemical potential. The solute's conformation isn't searched again among the waters, so it may keep an inner hydrogen bond that they would really open. A free ligand, or an ion with only water's ligands, usually has the mean of two or three independent searches. Any CCSD(T) value with outer waters is ωB97M-V's, plus what CCSD(T) changes in the reaction without them, in which each proton is for this counted as H₃O⁺ less H₂O. There is none if a species has another form among the waters.", "free_energies": "All methods share the terms for nuclear motion: a rigid rotor with B3LYP-D4's unscaled harmonic vibrations, from differences of its forces, with Grimme's free-rotor entropy for modes under about 100 cm⁻¹. Small imaginary wavenumbers, which waters' nearly free turns often give, count as real. The terms include the spin's multiplicity and the symmetry number, which for a complex and its clusters is that of its donors on the nearest ideal polyhedron, halved if it's chiral and its ligand isn't. A linear complex has the whole molecule's, if that is larger. Other forms, conformers and orbital degeneracy aren't counted. Solutes are at 1 mol/L, and water is the pure liquid.", "open_forms": "Where one of the free ligand's lowest forms was closed by a hydrogen bond from an acidic OH, its open conformers were searched too, and the lowest was also given outer waters, unless it lay far higher.", "energies": "Final energies are single points by PySCF, in the def2-TZVPD basis with density fitting, in SMD's continuum of water at 25 °C, with SMD18's radii for Br and I and at least 2 Å for each metal. Elements past Kr have def2's scalar-relativistic core potentials, and there is no other relativity, no spin–orbit coupling and no counterpoise correction. The second continuum is C-PCM, with 1.2 times the van der Waals radii (1.32 Å for H, and at least 2.4 Å for metals) and no surface tensions. The values in a vacuum are on the same structures. There most ions with two or more negative charges don't bind their last electrons, which only the basis holds in.", "water": "With outer waters, a water molecule's chemical potential is the step from (H₂O)₁₂ to (H₂O)₁₃, by the means of about 16 searches of each. Without them, it's that of one molecule in the continuum, at 55.34 mol/L.", "properties": "Charges, spins and Wiberg's bond orders are of ωB97M-V's orbitals in SMD, in intrinsic atomic orbitals that are built on the free atoms' Hartree–Fock orbitals. The frontier levels are that calculation's too, where the lowest empty one is often a diffuse state, and the dipole is about the centre of mass.", "tests": "Of 464 species that were searched again with twice the starts, 13 came out over 14 kJ/mol lower with outer waters, which is 2.5 powers of ten in a constant, and 13 as much higher. The largest fall was 25 kJ/mol. Of 925 searches of outer waters on ions that had several, 1 ended over 25 kJ/mol above their middle one, or the lower of two. Such a stray is left out, but wouldn't be noticed in a complex with a ligand, which nearly always has only one. In 189 reactions with no outer waters, ωB97M-V/def2-QZVPPD was 2.9 kJ/mol from the main method on average (4.2% of their free energies' mean size). In 189 reactions with no outer waters, ωB97M-V by Psi4 was 0.9 kJ/mol from the main method on average (1.3% of their free energies' mean size).", "runs": "The runs below include those on rival forms, whose warnings needn't apply to the forms that are used."}, "results": [{"model": "with 12 outer waters", "equation": "[Sn(OH)₄(H₂O)₂] + C₂H₈O₇P₂ ⇌ [Sn(C₂H₆O₇P₂)(OH)₂(H₂O)₂] + 2 H₂O", "known_error": "We found too few measured constants of this sort to check it. As a rough guide, this is the check of our binding constants. Against 553 binding constants that were measured, or follow from measured constants, ωB97M-V's values with 12 outer waters were 2.5 powers of ten off on average (50% of their mean size), with a mean error of +1.8.", "scatter": "Independent searches of one solute's outer waters scatter by about 6 kJ/mol, which here is a standard deviation of about 1.3 in the value.", "log₁₀ K of exchange": {"ωB97M-V": 5.9, "PBE0-D3(BJ)": 6.1, "r²SCAN-D4": 3.9}, "agreement": "The 3 methods agree in sign, and span 2.2, or 37% of ωB97M-V's value. They share the structures and the model of the water, whose errors aren't in that spread."}, {"model": "with no outer waters", "equation": "[Sn(OH)₄(H₂O)₂] + C₂H₈O₇P₂ ⇌ [Sn(C₂H₆O₇P₂)(OH)₂(H₂O)₂] + 2 H₂O", "known_error": "We found too few measured constants of this sort to check it. As a rough guide, this is the check of our binding constants. Against 553 binding constants that were measured, or follow from measured constants, ωB97M-V's values with no outer waters were 9.3 powers of ten off on average (185% of their mean size), with a mean error of +9.3.", "log₁₀ K of exchange": {"ωB97M-V": 15.1, "PBE0-D3(BJ)": 15.9, "r²SCAN-D4": 15.0, "LC-ωPBE-D3(BJ)": 16.8}, "agreement": "The 4 methods agree in sign, and span 1.8, or 12% of ωB97M-V's value. They share the structures and the model of the water, whose errors aren't in that spread.", "in_another_continuum": {"ωB97M-V in C-PCM": 15.2}}], "free_energy's_parts_kJ_per_mol": {"ωB97M-V energy in a vacuum": -65.2, "ωB97M-V SMD solvation": -30.3, "B3LYP-D4 nuclear motion, with spin and symmetry": 9.4, "total with no outer waters": -86.1, "ωB97M-V change to the model with outer waters": 52.3, "total with 12 outer waters": -33.8}, "species": [{"species": "[Sn(OH)₄(H₂O)₂]", "spin": "singlet", "coordination_number": 6, "shape": "distorted octahedral", "opposite_each_other": ["H₂O and OH", "H₂O and OH", "OH and OH"], "bonds_to_the_centre": [{"donor": "OH", "B3LYP-D4_lengths_Å": [2.021, 2.025, 2.031, 2.033], "ωB97M-V_bond_orders": [0.61, 0.6, 0.59, 0.59]}, {"donor": "H₂O", "B3LYP-D4_lengths_Å": [2.294, 2.31], "ωB97M-V_bond_orders": [0.26, 0.26]}], "ωB97M-V_charges_e": {"Sn": 1.96, "OH, on average": -0.58, "H₂O, on average": 0.17}, "most_positive_proton": {"on": "O", "ωB97M-V_charge_e": 0.441, "B3LYP-D4_bond_length_Å": 0.973}, "ωB97M-V_levels_eV": {"highest filled": -10.799, "lowest empty": 0.226}, "ωB97M-V_dipole_D": 6.47, "ωB97M-V_SMD_solvation_energy_kJ_per_mol": -150.7, "B3LYP-D4_zero_point_energy_kJ_per_mol": 263.0, "symmetry_number": 2, "searched": {"relaxations by the learned potential": 264, "constitutions ranked by DFT": 7, "forms that DFT began to relax": 6}, "other_forms": [{"form": "[Sn(OH)₄(H₂O)]", "spin": "singlet", "shape": "trigonal bipyramidal", "donors": {"OH": 4, "H₂O": 1}, "free_energy_above_it_with_no_outer_waters_kJ_per_mol": {"ωB97M-V": 6.1, "PBE0-D3(BJ)": 0.9, "r²SCAN-D4": 8.9, "LC-ωPBE-D3(BJ)": 1.5}}, {"form": "[Sn(OH)₄]", "spin": "singlet", "shape": "tetrahedral", "donors": {"OH": 4}, "free_energy_above_it_with_no_outer_waters_kJ_per_mol": {"ωB97M-V": 16.1, "PBE0-D3(BJ)": 5.6, "r²SCAN-D4": 22.8, "LC-ωPBE-D3(BJ)": 7.2}}], "its_clusters_with_outer_waters": [{"hydrogen_bonds_given_to_the_outer_waters": 7, "hydrogen_bonds_taken_from_them": 8, "ωB97M-V_charge_on_them_e": -0.06, "B3LYP-D4_bonds_to_the_centre_Å": {"OH": [2.044, 2.057, 2.064, 2.069], "H₂O": [2.174, 2.203]}, "ωB97M-V_chemical_potential_less_that_with_no_outer_waters_kJ_per_mol": -13.4}, {"hydrogen_bonds_given_to_the_outer_waters": 8, "hydrogen_bonds_taken_from_them": 7, "ωB97M-V_charge_on_them_e": -0.03, "B3LYP-D4_bonds_to_the_centre_Å": {"OH": [2.028, 2.057, 2.068, 2.069], "H₂O": [2.182, 2.188]}, "ωB97M-V_chemical_potential_less_that_with_no_outer_waters_kJ_per_mol": -26.0}, {"hydrogen_bonds_given_to_the_outer_waters": 7, "hydrogen_bonds_taken_from_them": 8, "ωB97M-V_charge_on_them_e": -0.12, "B3LYP-D4_bonds_to_the_centre_Å": {"OH": [2.037, 2.054, 2.064, 2.07], "H₂O": [2.174, 2.179]}, "ωB97M-V_chemical_potential_less_that_with_no_outer_waters_kJ_per_mol": -25.1}]}, {"species": "C₂H₈O₇P₂", "spin": "singlet", "the_ligands'_movable_protons_are_on": {"phosphoryl O": 4, "alcohol O": 1}, "conformation": "closed by a hydrogen bond from an acidic OH to another of its oxygens", "most_positive_proton": {"on": "O", "ωB97M-V_charge_e": 0.451, "B3LYP-D4_bond_length_Å": 0.976}, "ωB97M-V_most_negative_donor's_charge_e": -1.05, "ωB97M-V_levels_eV": {"highest filled": -10.23, "lowest empty": 0.71}, "ωB97M-V_dipole_D": 6.48, "ωB97M-V_SMD_solvation_energy_kJ_per_mol": -87.7, "B3LYP-D4_zero_point_energy_kJ_per_mol": 336.8, "symmetry_number": 1, "searched": {"relaxations by the learned potential": 528, "constitutions ranked by DFT": 3, "forms that DFT began to relax": 8}, "other_forms": [{"form": "C₂H₈O₇P₂", "spin": "singlet", "the_ligands'_movable_protons_are_on": {"phosphoryl O": 4, "alcohol O": 1}, "free_energy_above_it_with_no_outer_waters_kJ_per_mol": {"ωB97M-V": 6.8, "PBE0-D3(BJ)": 8.3, "r²SCAN-D4": 8.7, "LC-ωPBE-D3(BJ)": 6.3}}], "its_clusters_with_outer_waters": [{"hydrogen_bonds_given_to_the_outer_waters": 4, "hydrogen_bonds_taken_from_them": 5, "ωB97M-V_charge_on_them_e": 0.27, "ωB97M-V_chemical_potential_less_that_with_no_outer_waters_kJ_per_mol": -46.1}, {"hydrogen_bonds_given_to_the_outer_waters": 4, "hydrogen_bonds_taken_from_them": 6, "ωB97M-V_charge_on_them_e": 0.22, "ωB97M-V_chemical_potential_less_that_with_no_outer_waters_kJ_per_mol": -39.7}, {"hydrogen_bonds_given_to_the_outer_waters": 5, "hydrogen_bonds_taken_from_them": 7, "ωB97M-V_charge_on_them_e": 0.28, "ωB97M-V_chemical_potential_less_that_with_no_outer_waters_kJ_per_mol": -45.6}]}, {"species": "[Sn(C₂H₆O₇P₂)(OH)₂(H₂O)₂]", "spin": "singlet", "coordination_number": 6, "shape": "octahedral", "opposite_each_other": ["H₂O and OH", "H₂O and phosphoryl O of C₂H₆O₇P₂", "OH and phosphoryl O of C₂H₆O₇P₂"], "bonds_to_the_centre": [{"donor": "phosphoryl O of C₂H₆O₇P₂", "B3LYP-D4_lengths_Å": [2.083, 2.094], "ωB97M-V_bond_orders": [0.45, 0.44]}, {"donor": "OH", "B3LYP-D4_lengths_Å": [1.99, 2.032], "ωB97M-V_bond_orders": [0.68, 0.58]}, {"donor": "H₂O", "B3LYP-D4_lengths_Å": [2.179, 2.195], "ωB97M-V_bond_orders": [0.36, 0.33]}], "ωB97M-V_charges_e": {"Sn": 1.99, "C₂H₆O₇P₂": -1.36, "OH, on average": -0.5, "H₂O, on average": 0.18}, "the_ligands'_movable_protons_are_on": {"phosphoryl O": 2, "alcohol O": 1}, "most_positive_proton": {"on": "O", "ωB97M-V_charge_e": 0.454, "B3LYP-D4_bond_length_Å": 0.975}, "ωB97M-V_levels_eV": {"highest filled": -9.968, "lowest empty": 0.133}, "ωB97M-V_dipole_D": 14.74, "ωB97M-V_SMD_solvation_energy_kJ_per_mol": -207.1, "B3LYP-D4_zero_point_energy_kJ_per_mol": 485.5, "symmetry_number": 0.5, "searched": {"relaxations by the learned potential": 308, "constitutions ranked by DFT": 32, "forms that DFT began to relax": 9}, "other_forms": [{"form": "[Sn(C₂H₇O₇P₂)(OH)₃(H₂O)₂]", "spin": "singlet", "shape": "octahedral", "donors": {"phosphoryl O of C₂H₇O₇P₂": 1, "OH": 3, "H₂O": 2}, "the_ligands'_movable_protons_are_on": {"phosphoryl O": 3, "alcohol O": 1}, "free_energy_above_it_with_no_outer_waters_kJ_per_mol": {"ωB97M-V": 29.3, "PBE0-D3(BJ)": 27.0, "r²SCAN-D4": 23.3, "LC-ωPBE-D3(BJ)": 31.0}}], "B3LYP-D4_harmonic_wavenumbers_cm⁻¹": "44 74 99 115 132 136 147 156 163 170 173 181 195 202 218 222 228 248 261 263 270 294 304 332 340 342 361 374 376 409 422 446 465 506 506 524 531 550 556 588 630 717 747 792 829 878 884 894 915 936 955 972 993 1008 1075 1116 1131 1168 1210 1320 1330 1386 1432 1444 1584 1592 2782 2987 3048 3136 3157 3704 3711 3722 3748 3767 3772 3778", "B3LYP-D4_atoms_Å": "Sn 0.000 0.000 0.000; O 1.697 0.729 -0.988; P 2.391 -0.055 -2.133; O 3.741 0.706 -2.480; O 2.701 -1.475 -1.780; C 1.340 0.111 -3.649; C 1.810 -0.888 -4.705; O 1.533 1.430 -4.170; P -0.464 -0.146 -3.231; O -0.513 -0.837 -1.837; O -1.010 1.331 -3.037; O -1.180 -0.875 -4.304; H 1.244 -0.730 -5.633; H 1.655 -1.921 -4.366; H 2.881 -0.743 -4.912; O -1.143 1.611 -0.474; O -1.739 -1.152 0.685; O 1.046 -1.902 0.198; O 0.537 0.359 1.882; H 3.617 1.586 -2.882; H 0.929 2.047 -3.723; H -1.113 1.601 -2.059; H -0.797 2.435 -0.092; H -2.182 -0.806 1.481; H -2.435 -1.301 0.019; H 1.775 -1.930 -0.501; H 1.468 -2.037 1.065; H 0.094 1.153 2.225", "its_clusters_with_outer_waters": [{"hydrogen_bonds_given_to_the_outer_waters": 5, "hydrogen_bonds_taken_from_them": 7, "ωB97M-V_charge_on_them_e": 0.2, "B3LYP-D4_bonds_to_the_centre_Å": {"phosphoryl O of C₂H₆O₇P₂": [2.087, 2.104], "OH": [2.029, 2.051], "H₂O": [2.101, 2.162]}, "ωB97M-V_chemical_potential_less_that_with_no_outer_waters_kJ_per_mol": -31.1}], "the_first_cluster's_B3LYP-D4_atoms_Å": "Sn 0.000 0.000 0.000; O 1.744 0.695 -0.950; P 2.470 -0.086 -2.090; O 3.823 0.646 -2.378; O 2.696 -1.528 -1.756; C 1.447 0.094 -3.632; C 1.913 -0.935 -4.662; O 1.661 1.391 -4.192; P -0.364 -0.122 -3.246; O -0.470 -0.815 -1.863; O -0.888 1.368 -3.070; O -1.088 -0.833 -4.333; H 1.375 -0.773 -5.607; H 1.719 -1.958 -4.316; H 2.992 -0.824 -4.845; O -1.029 1.688 -0.545; O -1.694 -1.020 0.713; O 1.076 -1.852 0.297; O 0.564 0.684 1.825; H 3.818 1.674 -2.433; H 1.125 2.046 -3.714; H -0.954 1.659 -2.086; H -0.665 2.473 -0.080; H -2.056 -0.621 1.590; H -2.485 -1.046 0.057; H 1.752 -1.927 -0.443; H 1.597 -1.812 1.159; H -0.157 0.563 2.468; O -3.802 1.733 -3.363; H -3.902 1.827 -2.389; H -2.834 1.724 -3.483; O 0.332 3.425 1.256; H 0.446 2.550 1.693; H -0.074 4.004 1.918; O -4.584 -2.988 1.053; H -3.694 -3.392 1.168; H -4.434 -2.294 0.373; O -1.894 -3.796 1.302; H -1.628 -2.869 1.131; H -1.619 -3.967 2.215; O 3.868 3.211 -2.379; H 3.251 3.586 -3.026; H 3.451 3.362 -1.491; O -3.763 -1.076 -3.478; H -2.845 -1.148 -3.821; H -3.929 -0.106 -3.517; O 2.343 -1.307 2.536; H 2.069 -1.789 3.331; H 1.801 -0.483 2.526; O -3.740 1.718 -0.564; H -2.754 1.763 -0.452; H -4.122 2.311 0.099; O -2.544 -0.034 2.913; H -3.379 -0.534 3.134; H -2.822 0.885 2.773; O -4.705 -1.564 3.371; H -4.738 -2.090 2.527; H -5.555 -1.099 3.417; O -3.800 -0.995 -0.750; H -3.970 -0.028 -0.643; H -3.733 -1.133 -1.731; O 2.852 3.023 0.106; H 2.062 3.437 0.511; H 2.515 2.146 -0.178"}], "run_times": ["a search by a learned potential (OrbMol-v2, with a cheap continuum), with single points by B3LYP-D4 in C-PCM water in PySCF, 2 runs (3 to 15 atoms): 18 to 136 s each on 8 vCPUs (AMD EPYC).", "relaxation of the likeliest forms by B3LYP-D4 in C-PCM water, in PySCF, 3 runs (15 to 19 atoms): 237 to 489 s each on 8 vCPUs (AMD EPYC, Intel Xeon).", "a search by a learned potential (OrbMol-v2, with a cheap continuum), with single points and forces by B3LYP-D4 in C-PCM water in PySCF (15 atoms): 153 s on 8 vCPUs (AMD EPYC).", "relaxation of the likeliest forms by B3LYP-D4 in C-PCM water, in PySCF (3 atoms): 17 s on 4 vCPUs (AMD EPYC).", "vibrations by B3LYP-D4 in C-PCM water, in PySCF, 3 runs (3 to 12 atoms): 5 to 327 s each on 4 vCPUs (AMD EPYC).", "def2-TZVPD single points in PySCF, in four functionals in SMD water, and in ωB97M-V also in C-PCM and a vacuum, 9 runs (3 to 19 atoms): 11 to 693 s each on 4 vCPUs (AMD EPYC).", "vibrations by B3LYP-D4 in C-PCM water, in PySCF, 3 runs (15 to 19 atoms): 179 to 510 s each on 16 vCPUs (AMD EPYC, Intel Xeon).", "a search of outer waters by a learned potential (OrbMol-v2, with a cheap continuum), 10 runs (51 to 64 atoms): 541 to 1,239 s each on 32 vCPUs (AMD EPYC, Intel Xeon).", "relaxation with outer waters by B3LYP-D4 in C-PCM water, in PySCF, 9 runs (51 to 55 atoms): 580 to 1,291 s each on 16 vCPUs (AMD EPYC, Intel Xeon).", "vibrations with outer waters by B3LYP-D4 in C-PCM water, in PySCF, 20 runs (51 to 64 atoms): 1,308 to 3,499 s each on 32 vCPUs (AMD EPYC, Intel Xeon).", "def2-TZVPD single points in PySCF, in three functionals in SMD water, 3 runs (51 atoms): 943 to 1,234 s each on 16 vCPUs (AMD EPYC, Intel Xeon).", "a search by a learned potential (OrbMol-v2, with a cheap continuum), with single points by B3LYP-D4 in C-PCM water in PySCF (19 atoms): 160 s on 16 vCPUs (AMD EPYC).", "a search by a learned potential (OrbMol-v2, with a cheap continuum), with single points and forces by B3LYP-D4 in C-PCM water in PySCF, 2 runs (19 to 31 atoms): 192 to 1,233 s each on 16 vCPUs (AMD EPYC, Intel Xeon).", "def2-TZVPD single points in PySCF, in three functionals in SMD water, 6 runs (55 atoms): 689 to 1,316 s each on 32 vCPUs (AMD EPYC, Intel Xeon).", "relaxation of the likeliest forms by B3LYP-D4 in C-PCM water, in PySCF (31 atoms): 1,420 s on 16 vCPUs (AMD EPYC).", "def2-TZVPD single points in PySCF, in four functionals in SMD water, and in ωB97M-V also in C-PCM and a vacuum, 4 runs (28 to 31 atoms): 833 to 1,664 s each on 8 vCPUs (AMD EPYC, Intel Xeon).", "vibrations by B3LYP-D4 in C-PCM water, in PySCF, 2 runs (28 to 31 atoms): 920 to 1,172 s each on 32 vCPUs (AMD EPYC).", "relaxation with outer waters by B3LYP-D4 in C-PCM water, in PySCF (64 atoms): 1,201 s on 32 vCPUs (Intel Xeon).", "def2-TZVPD single points in PySCF, in three functionals in SMD water (64 atoms): 1,051 s on 60 vCPUs (Intel Xeon)."]}